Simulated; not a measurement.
{"formula": "Sc2Co5CuB2", "space_group": "P4/mbm", "property": "relaxed structure and formation energy", "method": {"name": "r²SCAN", "program": "dft", "known_error": "On magnetic metals in our tests, it missed measured formation enthalpies by 0.08 eV per atom and volumes by 2% on average. Its competing phases and elements may have used any of our builds. Put on one zero, their energies agreed within 0.13 meV per atom in nine of ten, but about one magnetic run in fifty ended in another state."}, "notes": ["A learned potential took the relaxation's first steps, and DFT finished it. No distortion of lower symmetry was looked for, except any that an order of spins or orbitals brings, so the crystal may be unstable against one.", "The hull is built from a list of measured and predicted phases of these elements, in the same method. Most of those were relaxed by a learned potential and then loosely by DFT, which in a few left the potential's cell as it was.", "In our tests the cohesive energies of 22 transition metals missed by 0.4 eV per atom on average, and a compound carries its elements' errors in proportion.", "The states at the Fermi level are averaged over about 0.1 eV.", "A label such as Co1 counts that element's sites, in the structure's order.", "Our list of phases has no other structure of this formula, so none was compared.", "r²SCAN puts the magnetic metals Cr, Fe and Co too low in energy beside many of their compounds, so one that has been made can seem unstable, most of all where that element is among its competing phases. In our tests, the formation energies of CoSb, Co₂P, Zr₂Co, HfCo₂, FeGe, FeSi and Cr₃Si lay about 0.1 to 0.2 eV per atom above measured ones, but those of Pt's alloys with Cr or Fe (CrPt₃, FePt, FePt₃ and Fe₃Pt) lay about as far below.", "r²SCAN can give a metal moments that are too large, or that the real one lacks, and can choose the wrong order."], "values": {"formation_energy_eV_per_atom": -0.302, "energy_above_hull_meV_per_atom": 70, "cohesive_energy_eV_per_atom": 5.1, "band_gap_eV": 0.0, "states_at_fermi_level_per_eV_per_atom": 0.46, "unenhanced_sommerfeld_coefficient_mJ_per_K2_per_mol_of_atoms": 1.1, "density_g_per_cm3": 7.08, "volume_Å3_per_atom": 11.02, "magnetic_order": "antiferromagnetic", "kind_of_order_is_decided_in_this_method": true, "net_moment_μB_per_formula_unit": 0.0, "dimensions_of_bonding": 3, "is_polar": false, "nearest_neighbours_Å": {"Co–B": 2.06, "Sc–B": 2.47, "Co–Cu": 2.48}, "neighbours": {"Sc": "3 B (1 at 2.47 and 2 at 2.62 Å), 10 Co (2 at 2.60, 4 at 2.69 and 4 at 2.73 Å), 2 Sc at 2.94 Å and 2 Cu at 3.19 Å", "Co1": "4 B at 2.10 Å, 4 Co at 2.49 Å and 4 Sc at 2.60 Å", "Co2": "2 B at 2.06 Å (91° apart), 2 Cu at 2.48 Å, 4 Co (1 at 2.49, 1 at 2.59 and 2 at 2.82 Å) and 4 Sc (2 at 2.69 and 2 at 2.73 Å)", "Cu": "8 Co at 2.48 Å, 2 Cu at 2.94 Å and 4 Sc at 3.19 Å", "B": "6 Co (4 at 2.06 and 2 at 2.10 Å) and 3 Sc (1 at 2.47 and 2 at 2.62 Å)"}, "lowest_mixture_of_other_formulas": [{"formula": "ScCo2B2", "space_group": "I4/mmm", "share_of_atoms": 0.5, "formation_energy_eV_per_atom": -0.562, "structure_is_by_analogy": true}, {"formula": "Sc2Co3Cu4", "space_group": "Fmmm", "share_of_atoms": 0.225, "formation_energy_eV_per_atom": -0.224, "structure_is_by_analogy": true}, {"formula": "ScCo2", "space_group": "Fd-3m", "share_of_atoms": 0.15, "formation_energy_eV_per_atom": -0.275, "structure_is_from": "the Materials Project"}, {"formula": "Co", "share_of_atoms": 0.125}], "energy_above_that_mixture_meV_per_atom": 70}, "structure": {"cell": {"a": 8.652, "c": 2.944}, "sites": [["Sc", "4g", 0.1756, 0.6756, 0], ["Co", "2c", 0, 0.5, 0.5], ["Co", "8j", 0.0684, 0.22, 0.5], ["Cu", "2a", 0, 0, 0], ["B", "4g", 0.3775, 0.8775, 0]], "relaxed_in": "r²SCAN", "before_relaxation": {"source": "a calculated one from the Alexandria database", "space_group": "P4/mbm", "cell": {"a": 8.702, "c": 2.96}, "sites": [["Sc", "4g", 0.176, 0.676, 0], ["Co", "2c", 0, 0.5, 0.5], ["Co", "8j", 0.0689, 0.2218, 0.5], ["Cu", "2a", 0, 0, 0], ["B", "4g", 0.3781, 0.8781, 0]]}}, "notes_on_the_results": {"notes": ["The formation energy is relative to hcp Sc (ferromagnetic in r²SCAN, unlike the real metal; the moments lower that metal by about 40 meV per Sc atom), ferromagnetic fcc Co (lower in r²SCAN than its usual form), fcc Cu and α-rhombohedral B."]}, "run_times": {"relaxation_and_ground_state": ["The learned potential PET-OMat, first guess at the structure, which DFT may not use (20 atoms): 8 s on 4 vCPUs (AMD EPYC).", "r²SCAN single point, 5 runs (20 atoms): from 9 s (144 k-points, light settings) to 31 s (144 k-points, spin-polarised, light settings) on 4 vCPUs, summing to 1.7 min.", "r²SCAN single point, 77 runs (spin-polarised): from 8 s to 2.0 min (both of those: 20 atoms, 144 k-points, light settings) on 16 vCPUs, summing to 34 min.", "r²SCAN relaxation, 6 runs (20 atoms, spin-polarised, 5 steps): from 15 s (162 k-points) to 62 s (384 k-points) on 16 vCPUs, summing to 3.3 min.", "r²SCAN single point, 5 runs (40 atoms, spin-polarised, light settings): from 29 s to 3.8 min (both of those: 72 k-points) on 16 vCPUs, summing to 7.8 min.", "r²SCAN single point with band energies (20 atoms, 384 k-points, bands at 191 k-points, spin-polarised): 67 s on 16 vCPUs (Intel Xeon).", "Together these used 13 vCPU-hours."]}}